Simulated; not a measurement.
{"formula": "Nb2AlC", "space_group": "P6_3/mmc", "property": "the elastic constants, and the bulk, shear and Young's moduli", "method": {"name": "small strains, starting from the crystal as relaxed in vdW-DF3-opt2", "program": "VASP 6.6.1", "run_in": "vdW-DF3-opt2", "as_run": ["VASP strained the relaxed crystal, in vdW-DF3-opt2."], "in_general": "The cell is strained slightly along each independent direction, its atoms are relaxed, and the elastic constants are read from the stresses, in the ground state's own method and magnetic order. The moduli are Hill's means for a dense polycrystal at 0 K. They say how a perfect crystal gives at first, and nothing of when it yields or breaks. Our DFT code, VASP or ABINIT gives the forces and stresses, and our own scripts fit the constants to them. Outside our DFT code they also relax the atoms, and they correct VASP's stress for its cutoff."}, "notes": ["VASP strained the relaxed crystal, in vdW-DF3-opt2."], "structure": {"cell": {"a": 3.105, "c": 13.875}, "sites": [["Nb", "4f", "1/3", "2/3", 0.5895], ["Al", "2c", "1/3", "2/3", 0.25], ["C", "2a", 0, 0, 0]], "relaxed_in": "vdW-DF3-opt2", "starting_structure": "a calculated one from the Materials Project"}, "values": {"bulk_modulus_in_GPa": 181, "shear_modulus_in_GPa": 118, "Young's_modulus_in_GPa": 290}, "notes_on_the_results": {"notes": ["Elastic constants in GPa (atoms relaxed under strains of about 2%, x along a and y in the plane of a and b): C₁₁ = 321, C₁₂ = 96.3, C₁₃ = 123, C₃₃ = 300, C₄₄ = 143.", "A polycrystal, by Hill's mean: bulk modulus 181 GPa, shear modulus 118 GPa, Young's modulus 290 GPa, Poisson's ratio 0.23."]}, "run_times": {"this_calculation": ["The learned potential PET-OMat, finite-difference Hessian to precondition DFT's relaxation, 4 runs (8 atoms): 8 to 9 s each on 4 vCPUs (AMD EPYC), summing to 35 s.", "VASP, vdW-DF3-opt2 relaxation in a fixed cell for the elastic constants, 4 runs (8 atoms, 2,420 k-points, 3 steps): 6.7 to 27 min each on 16 vCPUs, summing to 65 min.", "Together these used 17 vCPU-hours."]}}